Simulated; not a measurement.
{"formula": "RbAgAuBr6", "space_group": "P1", "property": "Mössbauer parameters", "of": {"nucleus": "197Au"}, "method": {"name": "r²SCAN+rVV10", "program": "dft", "known_error": "Those of linear gold(I) were 11 to 38% too small, and those of square-planar gold(III) up to 1.9 mm/s off, most of all where the measured one is near zero. These runs use the DFT code's usual PAW data, as the ground state did."}, "notes": ["The hyperfine field rests on the calculated magnetic order, leaves out its orbital and dipolar parts, which can be as large, and isn't given as a value. It has hardly been tested at this nucleus, and may be several times off.", "Spin–orbit coupling is left out, which can move the gradients at and beside Au. In our tests it moved some heavy elements' by next to nothing, and Bi's in Bi₂Se₃ by over half.", "The gradients are those of the magnetic state, whose order, uneven filling of the orbitals or slight distortion can give a site a gradient or an asymmetry that the structure's symmetry forbids.", "The remaining notes are on the crystal's structure and ground state.", "r²SCAN+rVV10 can choose the wrong magnetic order, or give one to a crystal that really has none."], "caution": "The crystal's structure or ground state is in some doubt; see the notes after the results.", "values": {"sites": {"Au": {"isomer_shift_mm_per_s": null, "quadrupole_splitting_mm_per_s": -0.33, "Vzz_1e21_V_per_m2": -2.9, "asymmetry": 0.6, "Vzz_axis": "at 83° to its shortest bond (to Br)", "contact_hyperfine_field_T": null}}}, "structure": {"cell": {"a": 6.516, "b": 7.033, "c": 7.461, "alpha": 85.12, "beta": 102.17, "gamma": 116.44}, "sites": [["Rb", "1a", 0, 0, 0], ["Ag", "1a", 0.7783, 0.3787, 0.2506], ["Au", "1a", 0.4267, 0.4544, 0.5515], ["Br", "1a", 0.1573, 0.5938, 0.1414], ["Br", "1a", 0.408, 0.1488, 0.393], ["Br", "1a", 0.4561, 0.7416, 0.7303], ["Br", "1a", 0.5789, 0.1836, -0.058], ["Br", "1a", 0.821, 0.6751, 0.4878], ["Br", "1a", 1.0227, 0.2402, 0.5873]], "relaxed_in": "r²SCAN+rVV10", "starting_structure": "a calculated one from the Alexandria database"}, "ground_state": {"method": "r²SCAN+rVV10", "program": "dft", "energy_above_hull_meV_per_atom": 82, "magnetic_order": "ferromagnetic", "kind_of_order_is_decided_in_this_method": false}, "notes_on_the_results": {"notes": ["The parameters are for atoms at rest. Velocities are for the γ ray of 77.3 keV. The splitting has the sign of eQVzz, for the ground level's tabulated quadrupole moment Q of +547 mb (Stone, IAEA, INDC(NDS)-0833, 2021).", "At Au the isomer shift comes out as +0.21 mm/s.", "At Au the calculation gives a contact hyperfine field of −1.5 T, counted as positive along the crystal's net spin moment.", "By Löwdin's projections in the DFT code, Au's d orbitals hold 9.37 electrons, and dxy + dx²−y² − (dxz + dyz)/2 − dz² is −0.49, with z along the axis of Vzz. These counts move charge from anions to cations, so they compare only between sites with like neighbours, and to about 0.03 electron. A positive imbalance makes Vzz more positive, but uneven p orbitals, which aren't counted, often outweigh it.", "The isomer shift is against a source in Pt, from the density at the nucleus by a straight line that is fitted to the measured shifts of 12 sites. It misses those by nearly a fifth of their range, so the shift isn't given as a value.", "The remaining notes are on the crystal's structure and ground state.", "The crystal's relaxation moved far from the starting structure.", "The magnetic order is undecided, since the lowest states are too close to rank with confidence.", "The gap depends on the order: in r²SCAN+rVV10 and on the same k-points, another state, with opposed spins and no net moment, has a gap that is 0.09 eV wider.", "In r²SCAN+rVV10, a gap as narrow as this crystal's is often half the real one, or less."]}, "run_times": {"this_property": ["r²SCAN+rVV10 single point with electric field gradients (9 atoms, 144 k-points, spin-polarised): 2.1 min on 4 vCPUs (Intel Xeon).", "r²SCAN+rVV10 single point (9 atoms, 144 k-points, spin-polarised): 1.8 min on 16 vCPUs (Intel Xeon).", "Together these used 37 vCPU-minutes."]}}